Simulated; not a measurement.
{"formula": "LaMg2Ag", "space_group": "Cmcm", "property": "plasma frequency and Fermi velocity", "method": {"name": "r²SCAN", "program": "The DFT code and BoltzTraP2 26.3.1", "known_error": "In our tests on 28 metals, its plasma frequencies missed the measured ones by 13% in the median and were mostly too high, most of all in the magnets Fe and FeSn, at 1.7 and 2.6 times the measured."}, "notes": ["BoltzTraP2 interpolated the bands from 460 irreducible k-points. The sums over the Fermi surface are at 300 K, without spin–orbit coupling. The plasma frequency is Drude's, unscreened. All electrons are taken to have one mean free path λ, which isn't calculated. Correlations that make electrons heavier are left out."], "structure": {"cell": {"a": 4.671, "b": 10.604, "c": 8.183}, "sites": [["La", "4c", 0, 0.0591, 0.25], ["Mg", "8f", 0, 0.3514, 0.0558], ["Ag", "4c", 0, 0.7714, 0.25]], "relaxed_in": "r²SCAN", "starting_structure": "a calculated one from the Alexandria database"}, "values": {"plasma_frequency_eV": 3.34, "rms_fermi_velocity_1e5_m_per_s": 4.25, "resistivity_times_mean_free_path_1e-16_ohm_m2": 20.1, "lowest_plasma_frequency_eV": 3.07, "highest_plasma_frequency_eV": 3.79, "resistivity_times_mean_free_path_along_best_axis_1e-16_ohm_m2": 16.0, "resistivity_times_mean_free_path_along_worst_axis_1e-16_ohm_m2": 23.4}, "ground_state": {"method": "r²SCAN", "program": "dft", "energy_above_hull_meV_per_atom": 0, "magnetic_order": "none"}, "notes_on_the_results": {"notes": ["The plasma frequency is 3.79 eV along a, 3.10 along b and 3.07 along c, with a root mean square of 3.34. On their own k-mesh, these sums have 0.60 states per eV and atom at the Fermi level.", "The resistivity times λ is 16.0 × 10⁻¹⁶ Ω m² along a, 22.5 along b and 23.4 along c, with a harmonic mean of 20.1."]}, "run_times": {"this_property": ["r²SCAN single point with band energies (8 atoms, 240 k-points, bands at 75 k-points): 22 s on 4 vCPUs (AMD EPYC).", "r²SCAN single point with band energies, 4 runs (8 atoms, 240 k-points): from 11 s (bands at 193 k-points) to 16 s (bands at 320 k-points) on 16 vCPUs (AMD EPYC), summing to 56 s.", "BoltzTraP2, band interpolation and Boltzmann transport, 3 runs (8 atoms, 5 bands): from 3 s (193 irreducible k-points) to 4 s (460 irreducible k-points) on 4 vCPUs (AMD EPYC), summing to 11 s.", "Together these used 17 vCPU-minutes."]}}